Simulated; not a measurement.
{"material": "amorphous Ti₀.₆Sc₀.₄O₁.₃₁N₀.₃₃ on Si", "family": "amorphous insulators on silicon, germanium and other cubic channels", "design": {"channel": "Si", "host": "Ti", "guest": "Sc", "share": 0.4, "nitrogen": 0.2}, "what": "one periodic stack of amorphous Ti₀.₆Sc₀.₄O₁.₃₁N₀.₃₃ and Si(001), with two interfaces", "formula": "Sc18Ti27N18O70Si88", "method": "A stack is periodic, with two abrupt interfaces on Si(001), and has no native oxide, interlayer, hydrogen or fixed charge. The insulator has just enough extra anions to take the electrons of the faces' cut bonds. The insulator was melted and quenched between the faces by the learned potential PET-MAD, with every mass set to 25 u, under restraints that keep the channel whole, its back bonds free of anions, the anions apart and the film unpolarised. Then r²SCAN relaxed it for up to about eight steps at one k-point, with the channel's inner planes held, and lined up the two sides by the potentials at their atoms. The insulator's edges are medians over 6 cells of the glass alone, which PET-MAD quenched and r²SCAN relaxed. They are from PBE0 with 1/ε∞ of exact exchange, in one snapshot of PET-MAD's zero-point and 300 K vibrations. The channel's edges are HSE06's at r²SCAN's lattice, with the valence edge raised as spin–orbit coupling raises r²SCAN's. The code is our DFT code, but for the channel's lattice and spin–orbit shift and the glass's ε∞, which are VASP's.", "check_against_measurements": {"summary": "This method failed its check, against internal photoemission from one group on 12 channels and photoemission from seven groups on silicon. Between channels, a change in the insulator's conduction edge over the channel's valence edge was 0.68 eV off (root mean square), where 0.5 was allowed and predicting no change gives 0.70. A change of insulator was 0.69 eV off for electrons, against 0.64, and 0.87 for holes, against 0.92. Without silica, both were about twice as far off as predicting no change. Against internal photoemission, the conduction edges of insulators other than silica lay 0.5 eV too low on silicon, on average, and 0.5 eV too high on germanium. Barriers for holes were 0.7 eV too high on average, and Al₂O₃'s and HfO₂'s on silicon 0.9 to 2.3 eV too high. Nine of the alloy channels weren't compared, SiGe among them. The channel's gap, which the barrier for electrons subtracts, is unchecked, as are the density, the permittivity and the bonds.", "properties": {}}, "caveats": ["The potential feels no long-range field, and it sets where the ions near the interface end up, and so the interface's dipole. Melting eight pairs again in r²SCAN moved their mean barriers by up to 0.7 eV, and the standard errors leave that out.", "A stack has a gap if r²SCAN gives it over 0.3 eV at its one k-point. The others are averaged in, and the mean is unsound if they are the majority.", "By our own rule, a cell is partly crystallised if its cations' strongest Bragg peak is over half a perfect crystal's. Glassy ones have 0.15 to 0.4 of it, and some lie between.", "The hybrid's gaps of these glasses can miss those of real films by about 2 eV either way. Silica's is 9.9 eV against a measured 8.9 (Afanas'ev and Stesmans, 2000)."], "against_photoemission": "This very pair wasn't compared. In the check's TiO₂ on Si, the barrier for holes is 1.13 eV above one group's measured value. Nitrogen moves the valence edge, and this design may miss by another amount.", "this_stack": {"electron_barrier_ev": 0.227, "hole_barrier_ev": 2.453, "r2scan_gap_at_one_k_point_ev": 0.5}, "mean_of_all_stacks": {"electron_barrier_ev": 0.065, "hole_barrier_ev": 2.613, "percent_with_a_gap": 50.0}, "partly_crystallised": false, "strongest_bragg_peak_of_the_cations": 0.234, "mean_atom_of_the_channel_faces": {"bonds_to_insulator_anions": 2.0, "bonds_to_insulator_cations": 0.0, "bonds_along_the_face": 0.0, "share_with_under_four_bonds": 0.0}, "largest_force_left_ev_angstrom": 0.121, "quench_ps": 14.1, "structure_from_learned_potential": {"lattice_angstrom": [[10.88, 0.0, 0.0], [0.0, 10.88, 0.0], [0.0, 0.0, 29.961]], "sites_fractional": [["Si", 0.0233, 0.0296, 0.4593], ["Si", 0.236, 0.2323, 0.4494], ["Si", 0.9747, 0.4804, 0.4483], ["Si", 0.2651, 0.777, 0.4569], ["Si", 0.4757, 0.9807, 0.4551], ["Si", 0.7698, 0.2727, 0.4589], ["Si", 0.5194, 0.5453, 0.4604], ["Si", 0.7348, 0.7403, 0.4477], ["Si", 0.1245, 0.3752, 0.407], ["Si", 0.3753, 0.121, 0.4066], ["Si", 0.1201, 0.8801, 0.4116], ["Si", 0.3719, 0.6319, 0.4114], ["Si", 0.6194, 0.3808, 0.4157], ["Si", 0.874, 0.128, 0.4123], ["Si", 0.6189, 0.8804, 0.4071], ["Si", 0.8705, 0.6238, 0.4044], ["Si", 0.9978, 0.248, 0.3633], ["Si", 0.247, 0.9973, 0.3629], ["Si", 0.0015, 0.7524, 0.3638], ["Si", 0.2522, 0.5027, 0.3644], ["Si", 0.5022, 0.2535, 0.3656], ["Si", 0.7515, 0.0034, 0.3646], ["Si", 0.4977, 0.7501, 0.363], ["Si", 0.7426, 0.4948, 0.3633], ["Si", 0.125, 0.125, 0.3177], ["Si", 0.375, 0.375, 0.3177], ["Si", 0.125, 0.625, 0.3177], ["Si", 0.375, 0.875, 0.3177], ["Si", 0.625, 0.125, 0.3177], ["Si", 0.875, 0.375, 0.3177], ["Si", 0.625, 0.625, 0.3177], ["Si", 0.875, 0.875, 0.3177], ["Si", 0.0, 0.0, 0.2723], ["Si", 0.25, 0.25, 0.2723], ["Si", 0.0, 0.5, 0.2723], ["Si", 0.25, 0.75, 0.2723], ["Si", 0.5, 0.0, 0.2723], ["Si", 0.75, 0.25, 0.2723], ["Si", 0.5, 0.5, 0.2723], ["Si", 0.75, 0.75, 0.2723], ["Si", 0.125, 0.375, 0.227], ["Si", 0.375, 0.125, 0.227], ["Si", 0.125, 0.875, 0.227], ["Si", 0.375, 0.625, 0.227], ["Si", 0.625, 0.375, 0.227], ["Si", 0.875, 0.125, 0.227], ["Si", 0.625, 0.875, 0.227], ["Si", 0.875, 0.625, 0.227], ["Si", 0.0, 0.25, 0.1816], ["Si", 0.25, 0.0, 0.1816], ["Si", 0.0, 0.75, 0.1816], ["Si", 0.25, 0.5, 0.1816], ["Si", 0.5, 0.25, 0.1816], ["Si", 0.75, 0.0, 0.1816], ["Si", 0.5, 0.75, 0.1816], ["Si", 0.75, 0.5, 0.1816], ["Si", 0.125, 0.125, 0.1362], ["Si", 0.375, 0.375, 0.1362], ["Si", 0.125, 0.625, 0.1362], ["Si", 0.375, 0.875, 0.1362], ["Si", 0.625, 0.125, 0.1362], ["Si", 0.875, 0.375, 0.1362], ["Si", 0.625, 0.625, 0.1362], ["Si", 0.875, 0.875, 0.1362], ["Si", 0.9992, 0.0008, 0.0918], ["Si", 0.2498, 0.2535, 0.0894], ["Si", 0.0023, 0.5012, 0.0892], ["Si", 0.253, 0.7477, 0.0917], ["Si", 0.5036, 0.9954, 0.091], ["Si", 0.7443, 0.2553, 0.0911], ["Si", 0.5002, 0.5002, 0.0882], ["Si", 0.7499, 0.7487, 0.0885], ["Si", 0.134, 0.3843, 0.0414], ["Si", 0.3788, 0.1234, 0.048], ["Si", 0.1262, 0.8741, 0.0491], ["Si", 0.3767, 0.6291, 0.043], ["Si", 0.6244, 0.3776, 0.0411], ["Si", 0.8727, 0.1281, 0.0491], ["Si", 0.6258, 0.8728, 0.0417], ["Si", 0.874, 0.6226, 0.0426], ["Si", 0.9797, 0.2705, 0.0059], ["Si", 0.269, 0.9803, 0.0058], ["Si", 0.0173, 0.7408, 0.0025], ["Si", 0.2395, 0.5333, 0.9929], ["Si", 0.5179, 0.2228, 0.0004], ["Si", 0.7341, 0.0253, 0.0017], ["Si", 0.4774, 0.7712, 0.995], ["Si", 0.7748, 0.4775, 0.9941], ["O", 0.3699, 0.8761, 0.9859], ["N", 0.6314, 0.5292, 0.7861], ["O", 0.75, 0.7583, 0.7844], ["O", 0.1174, 0.2708, 0.5516], ["N", 0.0733, 0.1811, 0.636], ["O", 0.8769, 0.3797, 0.4672], ["O", 0.3933, 0.6819, 0.7628], ["Sc", 0.0835, 0.3719, 0.6063], ["Ti", 0.9458, 0.112, 0.6738], ["N", 0.6806, 0.2639, 0.6032], ["Ti", 0.3649, 0.3447, 0.9151], ["O", 0.5122, 0.4546, 0.9019], ["Sc", 0.6171, 0.1225, 0.5479], ["O", 0.0149, 0.1951, 0.7278], ["O", 0.4664, 0.5421, 0.5114], ["N", 0.9865, 0.9919, 0.5129], ["Sc", 0.2724, 0.754, 0.8221], ["O", 0.1348, 0.1307, 0.4668], ["O", 0.7867, 0.9818, 0.9534], ["Ti", 0.0751, 0.9833, 0.8356], ["Ti", 0.5994, 0.4258, 0.7359], ["Sc", 0.8367, 0.8577, 0.7303], ["Ti", 0.1004, 0.891, 0.6563], ["Ti", 0.7635, 0.3445, 0.5582], ["O", 0.2222, 0.9137, 0.7898], ["O", 0.3345, 0.1484, 0.7801], ["O", 0.4885, 0.9883, 0.9066], ["Ti", 0.9032, 0.3071, 0.7464], ["O", 0.2072, 0.7311, 0.5047], ["O", 0.545, 0.578, 0.6994], ["O", 0.9023, 0.3821, 0.5922], ["O", 0.4121, 0.3976, 0.7479], ["N", 0.2301, 0.0322, 0.8685], ["O", 0.4644, 0.2375, 0.5633], ["Sc", 0.5568, 0.1665, 0.8879], ["Ti", 0.877, 0.8812, 0.5358], ["Sc", 0.4185, 0.9808, 0.7967], ["Ti", 0.1226, 0.1294, 0.9193], ["Sc", 0.2468, 0.2194, 0.8351], ["O", 0.2756, 0.7776, 0.8944], ["O", 0.0258, 0.8211, 0.8666], ["O", 0.809, 0.8074, 0.4878], ["O", 0.8272, 0.2195, 0.794], ["N", 0.5881, 0.2354, 0.7434], ["N", 0.4645, 0.8213, 0.8304], ["Ti", 0.4093, 0.2327, 0.7316], ["Ti", 0.0837, 0.6491, 0.5341], ["N", 0.8866, 0.5996, 0.8268], ["Sc", 0.8008, 0.3988, 0.6532], ["N", 0.7237, 0.2702, 0.8797], ["N", 0.3105, 0.5164, 0.9415], ["O", 0.7841, 0.5773, 0.6375], ["O", 0.5046, 0.5229, 0.6069], ["Ti", 0.8712, 0.2227, 0.8579], ["Ti", 0.2969, 0.2431, 0.5525], ["Sc", 0.9632, 0.6236, 0.6232], ["O", 0.0751, 0.724, 0.6633], ["O", 0.6196, 0.737, 0.5937], ["N", 0.219, 0.0241, 0.9546], ["O", 0.9928, 0.4431, 0.7628], ["Ti", 0.4256, 0.597, 0.9031], ["N", 0.7159, 0.7923, 0.6773], ["O", 0.9109, 0.6747, 0.7314], ["O", 0.6021, 0.6491, 0.8692], ["Ti", 0.9002, 0.9164, 0.9152], ["O", 0.7315, 0.0173, 0.7408], ["Ti", 0.6794, 0.1282, 0.7789], ["O", 0.7498, 0.967, 0.5612], ["O", 0.9463, 0.9032, 0.794], ["O", 0.4165, 0.2607, 0.8619], ["Ti", 0.2448, 0.1712, 0.6462], ["O", 0.0285, 0.196, 0.9632], ["Sc", 0.7011, 0.9092, 0.6233], ["O", 0.799, 0.0481, 0.6508], ["Ti", 0.5229, 0.6532, 0.8129], ["Ti", 0.3904, 0.6433, 0.7046], ["Sc", 0.1535, 0.0718, 0.7447], ["O", 0.7396, 0.5183, 0.9442], ["O", 0.1558, 0.6168, 0.7887], ["O", 0.4065, 0.7807, 0.6693], ["O", 0.7781, 0.8498, 0.8753], ["O", 0.2045, 0.2708, 0.9015], ["O", 0.6325, 0.6458, 0.4691], ["Ti", 0.0371, 0.4978, 0.829], ["Ti", 0.8741, 0.7813, 0.8286], ["O", 0.0271, 0.5491, 0.4926], ["Ti", 0.6441, 0.6634, 0.6518], ["O", 0.9551, 0.7334, 0.5616], ["O", 0.7811, 0.4418, 0.7288], ["O", 0.6992, 0.5001, 0.5478], ["O", 0.8799, 0.3712, 0.9886], ["Sc", 0.5852, 0.836, 0.8839], ["O", 0.0997, 0.5646, 0.8773], ["N", 0.4532, 0.2495, 0.9503], ["O", 0.6297, 0.1261, 0.9878], ["O", 0.2572, 0.0946, 0.5786], ["O", 0.552, 0.0052, 0.6379], ["O", 0.8286, 0.2442, 0.6909], ["O", 0.2567, 0.987, 0.6635], ["O", 0.4438, 0.197, 0.6684], ["O", 0.3078, 0.2849, 0.4926], ["Sc", 0.111, 0.7088, 0.914], ["O", 0.0207, 0.943, 0.6078], ["O", 0.0909, 0.128, 0.8046], ["O", 0.9662, 0.3564, 0.8545], ["N", 0.9783, 0.8079, 0.9537], ["O", 0.2534, 0.5492, 0.7115], ["O", 0.6179, 0.3691, 0.673], ["O", 0.5776, 0.0698, 0.8239], ["Sc", 0.6922, 0.471, 0.8842], ["O", 0.2028, 0.3895, 0.8103], ["Ti", 0.2922, 0.5074, 0.7842], ["Sc", 0.0733, 0.0931, 0.5679], ["Sc", 0.6531, 0.1668, 0.6729], ["Ti", 0.8033, 0.5868, 0.771], ["O", 0.3724, 0.8768, 0.4694], ["N", 0.0137, 0.9651, 0.7018], ["Sc", 0.0655, 0.5783, 0.7177], ["Ti", 0.4257, 0.9476, 0.6735], ["O", 0.1072, 0.5548, 0.583], ["O", 0.2413, 0.2052, 0.7065], ["O", 0.2831, 0.3209, 0.6135], ["O", 0.5059, 0.7284, 0.9427], ["O", 0.1264, 0.638, 0.9822], ["N", 0.3756, 0.5768, 0.8374], ["O", 0.0035, 0.4763, 0.6641], ["Sc", 0.4963, 0.3385, 0.6197], ["Ti", 0.5698, 0.5927, 0.5591], ["N", 0.731, 0.2313, 0.5113], ["Ti", 0.3207, 0.9454, 0.9101], ["O", 0.4523, 0.9853, 0.7298], ["N", 0.9729, 0.0658, 0.8841], ["O", 0.5324, 0.0369, 0.4996]]}, "structure_after_r2scan": {"lattice_angstrom": [[10.88, 0.0, 0.0], [0.0, 10.88, 0.0], [0.0, 0.0, 29.961]], "sites_fractional": [["Si", 0.0258, 0.0273, 0.4575], ["Si", 0.2372, 0.2294, 0.449], ["Si", 0.9744, 0.4781, 0.4478], ["Si", 0.2684, 0.7762, 0.4558], ["Si", 0.4781, 0.9789, 0.4536], ["Si", 0.7714, 0.2714, 0.4585], ["Si", 0.5219, 0.5432, 0.4588], ["Si", 0.7362, 0.7374, 0.4463], ["Si", 0.1259, 0.3742, 0.4076], ["Si", 0.3767, 0.1203, 0.4063], ["Si", 0.122, 0.8779, 0.4112], ["Si", 0.3734, 0.6302, 0.411], ["Si", 0.6203, 0.3787, 0.4158], ["Si", 0.8749, 0.1271, 0.4123], ["Si", 0.6214, 0.8793, 0.4067], ["Si", 0.8722, 0.622, 0.4039], ["Si", 0.9984, 0.2479, 0.3633], ["Si", 0.2477, 0.9973, 0.3626], ["Si", 0.002, 0.7518, 0.3633], ["Si", 0.252, 0.5021, 0.3641], ["Si", 0.5025, 0.2532, 0.365], ["Si", 0.7524, 0.0033, 0.364], ["Si", 0.4984, 0.75, 0.3626], ["Si", 0.7426, 0.4939, 0.363], ["Si", 0.125, 0.125, 0.3177], ["Si", 0.375, 0.375, 0.3177], ["Si", 0.125, 0.625, 0.3177], ["Si", 0.375, 0.875, 0.3177], ["Si", 0.625, 0.125, 0.3177], ["Si", 0.875, 0.375, 0.3177], ["Si", 0.625, 0.625, 0.3177], ["Si", 0.875, 0.875, 0.3177], ["Si", 0.0, 0.0, 0.2723], ["Si", 0.25, 0.25, 0.2723], ["Si", 0.0, 0.5, 0.2723], ["Si", 0.25, 0.75, 0.2723], ["Si", 0.5, 0.0, 0.2723], ["Si", 0.75, 0.25, 0.2723], ["Si", 0.5, 0.5, 0.2723], ["Si", 0.75, 0.75, 0.2723], ["Si", 0.125, 0.375, 0.227], ["Si", 0.375, 0.125, 0.227], ["Si", 0.125, 0.875, 0.227], ["Si", 0.375, 0.625, 0.227], ["Si", 0.625, 0.375, 0.227], ["Si", 0.875, 0.125, 0.227], ["Si", 0.625, 0.875, 0.227], ["Si", 0.875, 0.625, 0.227], ["Si", 0.0, 0.25, 0.1816], ["Si", 0.25, 0.0, 0.1816], ["Si", 0.0, 0.75, 0.1816], ["Si", 0.25, 0.5, 0.1816], ["Si", 0.5, 0.25, 0.1816], ["Si", 0.75, 0.0, 0.1816], ["Si", 0.5, 0.75, 0.1816], ["Si", 0.75, 0.5, 0.1816], ["Si", 0.125, 0.125, 0.1362], ["Si", 0.375, 0.375, 0.1362], ["Si", 0.125, 0.625, 0.1362], ["Si", 0.375, 0.875, 0.1362], ["Si", 0.625, 0.125, 0.1362], ["Si", 0.875, 0.375, 0.1362], ["Si", 0.625, 0.625, 0.1362], ["Si", 0.875, 0.875, 0.1362], ["Si", 0.9991, 0.0004, 0.092], ["Si", 0.2505, 0.2523, 0.0896], ["Si", 0.0031, 0.4999, 0.0897], ["Si", 0.2532, 0.7475, 0.0919], ["Si", 0.5036, 0.9945, 0.091], ["Si", 0.7452, 0.2533, 0.0911], ["Si", 0.5008, 0.4991, 0.0887], ["Si", 0.7502, 0.7484, 0.0888], ["Si", 0.133, 0.3816, 0.0415], ["Si", 0.3783, 0.1218, 0.0476], ["Si", 0.1251, 0.873, 0.0492], ["Si", 0.3768, 0.627, 0.0433], ["Si", 0.6236, 0.3752, 0.0415], ["Si", 0.8726, 0.1256, 0.0485], ["Si", 0.6256, 0.871, 0.0413], ["Si", 0.8739, 0.6208, 0.0434], ["Si", 0.978, 0.2696, 0.006], ["Si", 0.2692, 0.9771, 0.0061], ["Si", 0.0174, 0.7373, 0.0034], ["Si", 0.2381, 0.5315, 0.9939], ["Si", 0.5191, 0.2196, 0.0006], ["Si", 0.7331, 0.0238, 0.0016], ["Si", 0.4761, 0.7691, 0.9955], ["Si", 0.7747, 0.4751, 0.9962], ["O", 0.3686, 0.8735, 0.9852], ["N", 0.6353, 0.5312, 0.7833], ["O", 0.7569, 0.7575, 0.7836], ["O", 0.1215, 0.2668, 0.5508], ["N", 0.0786, 0.1753, 0.6354], ["O", 0.8766, 0.3792, 0.4681], ["O", 0.3989, 0.6714, 0.7629], ["Sc", 0.0906, 0.3693, 0.6053], ["Ti", 0.9531, 0.1068, 0.674], ["N", 0.6881, 0.2571, 0.6036], ["Ti", 0.3642, 0.3401, 0.9155], ["O", 0.5097, 0.4508, 0.9034], ["Sc", 0.6204, 0.1153, 0.5471], ["O", 0.0202, 0.187, 0.7279], ["O", 0.469, 0.5377, 0.5101], ["N", 0.9897, 0.9868, 0.5113], ["Sc", 0.2777, 0.7501, 0.82], ["O", 0.1363, 0.1283, 0.467], ["O", 0.7863, 0.9779, 0.9533], ["Ti", 0.0696, 0.9843, 0.8379], ["Ti", 0.6068, 0.4184, 0.7344], ["Sc", 0.8447, 0.8549, 0.7293], ["Ti", 0.1078, 0.8862, 0.6544], ["Ti", 0.7677, 0.3386, 0.5579], ["O", 0.2405, 0.908, 0.7866], ["O", 0.3433, 0.1429, 0.781], ["O", 0.4869, 0.9823, 0.9058], ["Ti", 0.9101, 0.3012, 0.7464], ["O", 0.2113, 0.7286, 0.5038], ["O", 0.5495, 0.5715, 0.6977], ["O", 0.9085, 0.3771, 0.5914], ["O", 0.4163, 0.3904, 0.7471], ["N", 0.2259, 0.026, 0.8692], ["O", 0.4698, 0.2311, 0.5638], ["Sc", 0.5553, 0.1599, 0.8885], ["Ti", 0.8806, 0.8762, 0.5342], ["Sc", 0.428, 0.9738, 0.793], ["Ti", 0.1221, 0.1269, 0.9202], ["Sc", 0.2506, 0.2123, 0.8349], ["O", 0.2772, 0.7732, 0.8936], ["O", 0.0252, 0.8216, 0.8679], ["O", 0.812, 0.8032, 0.4867], ["O", 0.8336, 0.2148, 0.7951], ["N", 0.5952, 0.2305, 0.743], ["N", 0.4732, 0.815, 0.829], ["Ti", 0.4143, 0.2255, 0.7312], ["Ti", 0.0896, 0.645, 0.5332], ["N", 0.8967, 0.6008, 0.8241], ["Sc", 0.81, 0.3932, 0.6519], ["N", 0.7216, 0.2681, 0.8803], ["N", 0.309, 0.5118, 0.9425], ["O", 0.7896, 0.5718, 0.6372], ["O", 0.5003, 0.516, 0.6053], ["Ti", 0.8708, 0.2241, 0.8593], ["Ti", 0.3028, 0.2379, 0.5518], ["Sc", 0.9672, 0.6211, 0.6219], ["O", 0.0795, 0.7199, 0.6618], ["O", 0.6255, 0.7296, 0.5946], ["N", 0.2167, 0.0197, 0.9549], ["O", 0.0015, 0.4356, 0.7619], ["Ti", 0.4226, 0.593, 0.9046], ["N", 0.7248, 0.7887, 0.6772], ["O", 0.9148, 0.6693, 0.7298], ["O", 0.6042, 0.6421, 0.8697], ["Ti", 0.8996, 0.9105, 0.9158], ["O", 0.7381, 0.0119, 0.7427], ["Ti", 0.6856, 0.1251, 0.7797], ["O", 0.7548, 0.9626, 0.5609], ["O", 0.9544, 0.8993, 0.7939], ["O", 0.4189, 0.2568, 0.8625], ["Ti", 0.2482, 0.1637, 0.6448], ["O", 0.0274, 0.1957, 0.963], ["Sc", 0.7083, 0.9047, 0.6226], ["O", 0.8053, 0.0412, 0.6523], ["Ti", 0.5266, 0.648, 0.8132], ["Ti", 0.3954, 0.6354, 0.7041], ["Sc", 0.159, 0.0608, 0.7455], ["O", 0.7363, 0.5202, 0.9466], ["O", 0.1634, 0.6108, 0.7884], ["O", 0.414, 0.7729, 0.6691], ["O", 0.7789, 0.8435, 0.8754], ["O", 0.2051, 0.2658, 0.901], ["O", 0.6346, 0.6434, 0.4682], ["Ti", 0.0434, 0.4941, 0.8287], ["Ti", 0.8771, 0.7784, 0.8279], ["O", 0.03, 0.5471, 0.4917], ["Ti", 0.6515, 0.6597, 0.6519], ["O", 0.96, 0.7289, 0.5606], ["O", 0.7872, 0.4351, 0.7301], ["O", 0.6993, 0.4929, 0.5476], ["O", 0.879, 0.3696, 0.9875], ["Sc", 0.5876, 0.829, 0.8846], ["O", 0.1038, 0.5625, 0.8768], ["N", 0.4514, 0.2434, 0.9504], ["O", 0.6315, 0.1259, 0.986], ["O", 0.2606, 0.0891, 0.5768], ["O", 0.558, 0.0005, 0.6362], ["O", 0.8359, 0.24, 0.6908], ["O", 0.2659, 0.9781, 0.6589], ["O", 0.453, 0.1973, 0.6681], ["O", 0.3122, 0.2794, 0.4922], ["Sc", 0.1112, 0.7066, 0.9139], ["O", 0.0277, 0.9387, 0.6066], ["O", 0.0971, 0.1236, 0.8045], ["O", 0.9633, 0.3583, 0.8556], ["N", 0.9773, 0.8033, 0.954], ["O", 0.2573, 0.5441, 0.7098], ["O", 0.6268, 0.367, 0.6725], ["O", 0.5825, 0.0663, 0.8239], ["Sc", 0.6884, 0.4674, 0.8877], ["O", 0.206, 0.3847, 0.8115], ["Ti", 0.2987, 0.5006, 0.7853], ["Sc", 0.0776, 0.0898, 0.5652], ["Sc", 0.6584, 0.1628, 0.6724], ["Ti", 0.8072, 0.5857, 0.7699], ["O", 0.3749, 0.876, 0.4687], ["N", 0.0229, 0.959, 0.7012], ["Sc", 0.0704, 0.5721, 0.7161], ["Ti", 0.4325, 0.9397, 0.6712], ["O", 0.113, 0.5509, 0.5825], ["O", 0.2497, 0.1883, 0.7062], ["O", 0.2871, 0.314, 0.6133], ["O", 0.5051, 0.7244, 0.943], ["O", 0.1265, 0.6371, 0.9822], ["N", 0.3789, 0.571, 0.838], ["O", 0.0075, 0.4712, 0.663], ["Sc", 0.5018, 0.3337, 0.6195], ["Ti", 0.5694, 0.5856, 0.5585], ["N", 0.7346, 0.2257, 0.511], ["Ti", 0.319, 0.9406, 0.9104], ["O", 0.4609, 0.986, 0.7268], ["N", 0.971, 0.0656, 0.8837], ["O", 0.5361, 0.0342, 0.4983]]}, "definitions": "The barrier for holes is the channel's valence edge less the insulator's, and that for electrons is the insulator's conduction edge less the channel's. By our own rule, the glass's valence edge passes over one filled level for every 20 anions, which in oxides usually puts it 0.2 to 0.7 eV under the highest, and with nitrogen can put it further. Its conduction edge passes over up to as many empty levels that are spread over fewer than ten atoms.", "run_times": ["r²SCAN and HSE06 on the channel's crystal in our DFT code (8 atoms): 26 s on 16 vCPUs (Intel Xeon).", "melt, quench and vibrations of the glass with PET-MAD, 6 runs (106 atoms): 2,267 to 3,290 s each on 4 vCPUs (AMD EPYC).", "r²SCAN relaxation of the glass in our DFT code, 6 runs (106 atoms): 126 to 557 s each on 16 vCPUs (AMD EPYC, Intel Xeon).", "levels of the glass in our DFT code, once with HSE06 and twice with dielectric-dependent PBE0, 6 runs (106 atoms): 236 to 696 s each on 16 vCPUs (AMD EPYC, Intel Xeon).", "melt and quench of the insulator on the channel with PET-MAD, 10 runs (221 atoms): 490 to 2,471 s each on 16 vCPUs (AMD EPYC, Intel Xeon).", "r²SCAN relaxation of the stack in our DFT code, 10 runs (221 atoms): 109 to 397 s each on 16 vCPUs (AMD EPYC, Intel Xeon)."]}